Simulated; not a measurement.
{"formula": "NiO", "space_group": "Fm-3m", "property": "sound speeds, the Debye temperature, and rough estimates of the thermal conductivity", "method": {"name": "Christoffel's equation for sound, starting from the crystal as relaxed in vdW-DF2", "program": "VASP 6.6.1", "run_in": "vdW-DF2", "by_quantity": ["Debye temperature, longitudinal speed of sound, transverse speed of sound: vdW-DF2, from the elastic constants"], "in_general": "The elastic constants, from strained cells in the ground state's own method, give the speeds and the Debye temperature. Cahill's model gives the conductivity of a glass, and Slack's formula a rough one for the crystal, with no scattering calculated and the anharmonicity guessed from Poisson's ratio. In our test on 51 measured crystals, with r²SCAN's elastic constants, Slack's was typically off by a factor of 2.6, either way. The ground state's own program gives the stresses. Our own scripts fit the elastic constants to them, and apply the published formulas."}, "structure": {"cell": {"a": 4.303}, "sites": [["Ni", "4a", 0, 0, 0], ["O", "4b", 0.5, 0.5, 0.5]], "relaxed_in": "vdW-DF2", "starting_structure": "a measured one from the Crystallography Open Database"}, "values": {"longitudinal_sound_speed_of_a_polycrystal_in_km/s": 6.51, "shear_sound_speed_of_a_polycrystal_in_km/s": 3.46, "Debye_mean_of_the_sound_speeds_in_km/s": 3.86, "highest_sound_speed_in_any_direction_in_km/s": 6.7, "lowest_sound_speed_in_any_direction_in_km/s": 3.3, "acoustic_impedance_of_a_polycrystal_in_MRayl": 40.5, "Debye_temperature_from_the_elastic_constants_in_K": 534, "least_lattice_thermal_conductivity_at_300_K_by_Cahill's_model_in_W/(m_K)": 1.31, "lattice_thermal_conductivity_at_300_K_by_Slack's_formula_in_W/(m_K)": 24.8}, "notes_on_the_results": {"notes": ["Sound, from the elastic constants by VASP's vdW-DF2: in a polycrystal 6.51 km/s lengthwise and 3.46 in shear, from a bulk modulus of 165 GPa, a shear modulus of 74.5 GPa and a density of 6.23 g/cm³. Its acoustic impedance is 40.5 MRayl.", "The three waves' speeds in km/s are 6.70, 3.30 and 3.30 along a. Over all directions they range from 3.30 to 6.70.", "Debye temperature: 534 K, from a mean speed of 3.86 km/s, which is over the single crystal's directions and weights the slowest waves most.", "Cahill's model gives 1.31 W/(m K) at 300 K for the conductivity that its lattice would have as a glass, which is roughly the least that it could have.", "Slack's formula gives 25 W/(m K) at 300 K, for 2 atoms in the primitive cell and a Grüneisen parameter of 1.79, which is only guessed from Poisson's ratio, 0.30. No scattering of phonons was calculated."]}, "run_times": {"this_calculation": ["The learned potential PET-OMat, finite-difference Hessian to precondition DFT's relaxation, 5 runs (4 atoms): 1 s each on 4 vCPUs (AMD EPYC), summing to 5 s.", "VASP, vdW-DF2 relaxation in a fixed cell for the elastic constants, 5 runs (4 atoms, 500 k-points, spin-polarised, 1 step): 42 to 79 s each on 16 vCPUs (AMD EPYC), summing to 5.0 min.", "Together these used 80 vCPU-minutes."]}}